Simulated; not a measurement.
{"material": "amorphous Si₈₀N₂₀ at 2.373 g/cm³", "family": "covalent amorphous films", "design": {"base": "Si", "second": "N", "second_percent": 20, "third": null, "third_percent": 0, "fourth": null, "fourth_percent": 0, "packing": 95}, "nominal_atomic_percent": {"N": 20.0, "Si": 80.0}, "method": "One cell of this glass, which learned potentials quenched from the melt and DFT then relaxed. One cell's values scatter about the glass's. Springs hindered gas molecules from forming while it was hot, and where there is Si they also hinder any O from bonding to C or H. The density is an input. So fast a quench leaves far more dangling bonds than a real film has, and the composition may really crystallise or unmix. VASP then calculated the cells in r²SCAN+rVV10 at one k-point, without spin. A cell counts as relaxed if no force is over 0.15 eV/Å. A learned potential proposes how the ions follow a strain or a field, and directions in which it slides are pinned. That can leave one cell's modulus a fifth too high. The moduli are Voigt's averages, an upper bound. Neighbours are counted within 0.4 Å of the sum of their covalent radii but not across four-membered rings, and their means are over the atoms other than hydrogen. The mean bond length averages each kind of bond's median, and leaves out bonds to hydrogen. The formation energy is from the elements' crystals and molecules, whose runs had their own cutoff and k-meshes, with no correction. The electrons' responses are plain r²SCAN's. The spectrum is of independent electrons on a finer mesh, with the empty bands raised by HSE06's shift. The index is at 633 nm, from ε∞ in a finite field, with that spectrum's dispersion. A defect's absorption can pull a cell's index below √ε∞.", "check_against_measurements": {"summary": "Against measurements on deposited films, at their measured densities, this method's mean error, and its root-mean-square error in a change, were: Young's modulus 15% high and 31% (9 cases, and 4 with no value); index 31% high and 76% (10 cases, and 7 with no value); dielectric constant κ 4% low and 23% (13 cases, and 1 with no value). Over amorphous materials of all sorts, they were 1% high and 2% for 50 bond lengths, and 1% high and 13% for 53 coordination numbers. The index did no better than predicting no change. No formation energy or thermal conductivity was compared.", "properties": {"Young's modulus": {"bar": "missed, with an error in a change of 31%, against a bar of 22% and 143% for predicting no change", "least_change_taken_as_resolved": "37%"}, "dielectric constant κ": {"bar": "missed, with an error in a change of 23%, against a bar of 15% and 40% for predicting no change", "least_change_taken_as_resolved": "27%"}, "mean bond length": {"bar": "missed, with an error in a change of 2.7% among films, against a bar of 2% and 22% for predicting no change", "least_change_taken_as_resolved": "4%"}, "mean coordination number": {"bar": "missed, with an error in a change of 13% (15% among films), against a bar of 10% and 69% for predicting no change", "least_change_taken_as_resolved": "17%"}}, "failed": {"refractive index": "an error in a change of 76%, against a bar of 3.5% and 18% for predicting no change"}}, "atoms_in_the_cell": {"N": 20, "Si": 80}, "density_g_per_cm3": 2.373, "youngs_modulus_gpa": 121.757, "mean_coordination": 3.78, "mean_bond_length_angstrom": 2.185, "formation_energy_ev_per_atom": -0.076, "pressure_gpa": -2.514, "bulk_modulus_gpa": 81.712, "shear_modulus_gpa": 48.639, "failures": [], "structure_from_the_learned_potential": {"cubic_cell_side_angstrom": 12.092, "positions_angstrom": {"N": [[10.784, 0.022, 7.954], [0.215, 11.453, 5.61], [11.963, 2.561, 8.937], [8.699, 3.221, 2.659], [11.422, 2.609, 2.175], [11.215, 10.532, 3.111], [11.725, 9.405, 0.11], [10.092, 0.925, 3.919], [1.343, 9.591, 9.98], [11.382, 5.468, 8.444], [4.462, 0.274, 6.725], [9.756, 10.666, 5.643], [11.892, 3.482, 11.535], [1.549, 5.244, 0.613], [11.704, 6.496, 11.189], [2.117, 10.983, 7.582], [9.297, 8.227, 6.958], [9.434, 9.779, 9.135], [11.68, 9.584, 7.67], [10.776, 5.111, 1.396]], "Si": [[8.539, 0.548, 10.371], [12.041, 0.113, 0.242], [8.581, 6.389, 10.817], [3.04, 4.965, 3.988], [4.283, 9.997, 2.762], [0.922, 3.026, 10.27], [2.099, 0.283, 1.003], [4.918, 1.834, 11.281], [2.641, 2.011, 11.56], [6.796, 7.435, 9.667], [11.925, 2.929, 5.728], [6.505, 5.485, 1.404], [10.339, 4.366, 4.836], [3.47, 10.514, 0.555], [8.724, 3.6, 8.113], [9.007, 7.182, 5.595], [4.828, 9.071, 7.503], [6.194, 0.503, 6.789], [0.018, 10.447, 10.804], [4.092, 7.31, 6.185], [8.84, 2.358, 11.869], [2.644, 8.94, 11.071], [7.414, 10.801, 11.326], [10.881, 10.435, 1.332], [5.416, 5.602, 3.516], [11.139, 2.244, 0.454], [3.58, 10.846, 6.629], [0.504, 10.31, 4.239], [1.823, 7.711, 6.841], [2.195, 6.909, 0.821], [2.312, 4.623, 9.258], [0.947, 5.738, 7.741], [0.758, 7.98, 4.709], [4.418, 5.716, 0.283], [8.346, 7.209, 0.942], [1.284, 9.58, 8.189], [8.494, 9.567, 6.133], [1.983, 0.988, 3.237], [8.926, 2.262, 4.127], [8.577, 9.658, 0.992], [3.357, 1.515, 6.118], [7.385, 1.665, 8.539], [3.319, 3.47, 7.417], [3.326, 2.915, 2.853], [6.185, 3.198, 9.839], [11.988, 5.048, 0.119], [7.707, 9.609, 9.349], [7.823, 10.44, 3.055], [1.693, 4.329, 5.964], [7.345, 3.129, 1.539], [2.841, 4.022, 0.754], [8.278, 4.101, 10.418], [10.441, 6.769, 1.93], [5.877, 5.336, 8.832], [11.728, 1.63, 3.613], [10.31, 3.9, 2.525], [11.993, 7.731, 0.357], [10.743, 6.607, 9.685], [5.897, 11.707, 2.348], [11.854, 1.366, 7.7], [9.838, 11.292, 3.991], [4.05, 5.921, 10.083], [10.372, 8.582, 8.287], [6.418, 4.376, 5.259], [11.084, 10.927, 6.701], [8.448, 4.973, 6.15], [6.755, 10.376, 7.378], [7.296, 8.526, 4.401], [5.435, 11.744, 12.082], [5.604, 1.931, 2.825], [1.417, 0.203, 6.664], [10.885, 6.753, 4.27], [4.725, 7.861, 3.933], [2.441, 7.13, 3.213], [10.281, 11.277, 9.464], [6.678, 2.023, 4.925], [4.859, 5.125, 6.795], [4.46, 8.204, 9.732], [2.756, 11.02, 4.189], [11.03, 3.797, 8.089]]}}, "structure_relaxed_by_dft": {"cubic_cell_side_angstrom": 12.092, "positions_angstrom": {"N": [[10.838, 0.02, 7.953], [0.218, 11.476, 5.589], [11.958, 2.584, 8.924], [8.686, 3.129, 2.675], [11.401, 2.598, 2.175], [11.233, 10.503, 3.112], [11.753, 9.391, 0.108], [10.068, 0.865, 3.884], [1.33, 9.625, 9.966], [11.4, 5.477, 8.454], [4.466, 0.246, 6.846], [9.749, 10.641, 5.662], [11.892, 3.471, 11.533], [1.511, 5.244, 0.672], [11.711, 6.498, 11.191], [2.074, 11.007, 7.56], [9.269, 8.209, 6.958], [9.448, 9.795, 9.108], [11.677, 9.562, 7.64], [10.738, 5.101, 1.401]], "Si": [[8.577, 0.551, 10.37], [12.02, 0.119, 0.229], [8.587, 6.393, 10.831], [2.972, 4.979, 4.007], [4.308, 10.012, 2.731], [0.941, 3.003, 10.277], [2.099, 0.288, 0.942], [5.021, 2.015, 11.59], [2.678, 2.025, 11.543], [6.812, 7.427, 9.669], [11.88, 2.962, 5.653], [6.473, 5.508, 1.43], [10.47, 4.616, 4.762], [3.494, 10.527, 0.526], [8.7, 3.633, 8.089], [8.986, 7.176, 5.586], [4.817, 9.026, 7.518], [6.196, 0.464, 6.846], [0.011, 10.457, 10.81], [4.089, 7.247, 6.203], [8.842, 2.37, 11.86], [2.632, 8.983, 11.05], [7.428, 10.804, 11.325], [10.91, 10.422, 1.329], [5.389, 5.609, 3.551], [11.13, 2.242, 0.454], [3.577, 10.84, 6.677], [0.552, 10.343, 4.232], [1.832, 7.704, 6.868], [2.211, 6.89, 0.857], [2.314, 4.647, 9.316], [0.974, 5.728, 7.772], [0.796, 8.044, 4.733], [4.386, 5.719, 0.283], [8.355, 7.229, 0.959], [1.269, 9.595, 8.183], [8.448, 9.581, 6.177], [1.991, 0.968, 3.176], [8.638, 1.844, 3.808], [8.599, 9.681, 0.97], [3.43, 1.531, 6.183], [7.413, 1.663, 8.531], [3.281, 3.473, 7.466], [3.289, 2.948, 2.846], [6.174, 3.156, 9.835], [11.973, 5.036, 0.132], [7.728, 9.6, 9.378], [7.829, 10.43, 3.029], [1.693, 4.308, 5.973], [7.281, 3.155, 1.506], [2.807, 4.012, 0.751], [8.269, 4.112, 10.409], [10.439, 6.773, 1.928], [5.914, 5.308, 8.837], [11.728, 1.621, 3.596], [10.298, 3.889, 2.559], [12.009, 7.718, 0.361], [10.759, 6.626, 9.687], [5.922, 11.74, 2.279], [11.846, 1.406, 7.668], [9.842, 11.203, 3.998], [4.08, 5.931, 10.079], [10.364, 8.579, 8.267], [6.434, 4.315, 5.231], [11.102, 10.92, 6.689], [8.488, 4.927, 6.067], [6.739, 10.362, 7.456], [7.305, 8.536, 4.379], [5.456, 11.778, 12.037], [5.541, 1.952, 2.758], [1.429, 0.251, 6.613], [10.91, 6.872, 4.258], [4.844, 7.9, 4.011], [2.451, 7.172, 3.23], [10.315, 11.281, 9.459], [6.522, 1.935, 4.91], [4.88, 5.067, 6.808], [4.468, 8.213, 9.76], [2.809, 11.043, 4.183], [10.99, 3.817, 8.136]]}}, "run_times": ["melt and quenches on learned NEPs in LAMMPS, and an anneal on PET-MAD-S 1.6, 6 runs (100 atoms): 2,714 to 4,028 s each on 4 vCPUs (AMD EPYC, Intel Xeon).", "r²SCAN+rVV10 relaxation in VASP, 6 runs (100 atoms): 281 to 1,585 s each on 16 vCPUs (AMD EPYC, Intel Xeon).", "r²SCAN response to a field in VASP, 3 runs (100 atoms): 1,298 to 3,711 s each on 16 vCPUs (AMD EPYC, Intel Xeon).", "r²SCAN+rVV10 force constants in VASP, 3 runs (100 atoms): 560 to 1,001 s each on 16 vCPUs (AMD EPYC, Intel Xeon).", "r²SCAN+rVV10 elastic constants in VASP, 6 runs (100 atoms): 723 to 1,450 s each on 16 vCPUs (AMD EPYC, Intel Xeon).", "HSE06 levels in VASP, 4 runs (100 atoms): 97 to 155 s each on 16 vCPUs (AMD EPYC, Intel Xeon).", "r²SCAN optical spectrum in VASP, 4 runs (100 atoms): 605 to 889 s each on 16 vCPUs (AMD EPYC).", "r²SCAN response to a field in VASP, with no result: 42 s on 16 vCPUs (Intel Xeon)."]}